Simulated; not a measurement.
{"formula": "TlAgGa2Cl8", "space_group": "R-3", "property": "refractive index and optical absorption", "method": {"name": "r²SCAN+rVV10 by independent particles, moved to HSE06's gap, without excitons, local fields, phonons or spin–orbit coupling", "program": "dft", "known_error": "In our tests on 54 crystals with direct gaps over 1.2 eV, it missed the refractive index measured below the gap by 3% on average, while Abbe numbers were about a quarter too high, and absorption near the edge was often only half the measured."}, "notes": ["If p, d or f levels of Tl form a band edge, spin–orbit coupling mixes them, which can brighten a weak or forbidden transition, though not one that parity forbids, and can shrink the spread between polarisations.", "The onsets rest on HSE06's gap, which is too narrow in such halides, and leave out excitons, which lower a real edge and so take back part of that error. In our tests on five, that gap lay from 1.5 eV under the measured edge of absorption to 0.3 above it.", "In our tests on five halides of Tl or Pb, HSE06's gap with the coupling was 0.4 to 1.0 eV narrower than the measured one.", "Coordinates of k are in the reciprocal axes of the conventional cell.", "The remaining notes are on the crystal's structure and ground state.", "r²SCAN+rVV10 puts Cu's and Ag's filled d levels too high, so such a compound's gap is typically 1 to 2 eV too narrow, and can close.", "With spin–orbit coupling a gap in r²SCAN+rVV10 is usually too narrow, so it needn't be nearer the real one than the gap without."], "caution": "Some of these results are doubtful; see the notes after them.", "values": {"refractive_index_at_long_wavelengths": 1.84, "electronic_permittivity": 3.38, "refractive_index_at_589_nm": 1.87, "birefringence_at_long_wavelengths": 0.002, "birefringence_at_589_nm": 0.002, "abbe_number": 36, "onset_of_direct_absorption_at_1_per_μm_eV": 5.29, "onset_above_band_gap_eV": 0.44, "onset_of_direct_absorption_at_10_per_μm_eV": 5.73, "direct_absorption_at_589_nm_per_μm": 0, "efficiency_of_an_ideal_solar_cell_0.5_μm_thick_by_direct_absorption_percent": 0.0}, "structure": {"cell": {"a": 6.299, "c": 26.691}, "sites": [["Tl", "3a", 0, 0, 0], ["Ag", "3b", 0, 0, 0.5], ["Ga", "6c", 0, 0, 0.2517], ["Cl", "6c", 0, 0, 0.3333], ["Cl", "18f", -0.0081, 0.3494, 0.4404]], "relaxed_in": "r²SCAN+rVV10", "starting_structure": "a calculated one from the Alexandria database"}, "ground_state": {"method": "r²SCAN+rVV10", "program": "dft", "energy_above_hull_meV_per_atom": 0, "magnetic_order": "none"}, "notes_on_the_results": {"notes": ["Every transition is moved up by 1.07 eV, which makes the least direct gap 4.94 eV, as in HSE06. The band gap in HSE06 is 4.85 eV, and without phonons nothing is absorbed between the two.", "The transition across r²SCAN+rVV10's least direct gap, at the zone-boundary point k = (0, 0, 1.5), is forbidden or nearly so: its Kane energy 2|p|²/m is under 0.01 eV. The first transition at that point whose mean Kane energy is 1 eV or more lies 0.72 eV higher.", "Direct absorption that is under 1 per μm, but can still matter in a thick piece, begins at the least direct gap of 4.94 eV.", "Some polarisation reaches 1 per μm at 5.22 eV, and at 5.37 eV all of them do, a spread of 0.15 eV. By axis, it is first reached at 5.37 eV across c and 5.22 eV along c.", "Up to 12 eV, the mean ε₂, smoothed by 0.1 eV, has peaks of 4.2 at 7.8 eV and 5.3 at 9.5 eV.", "Spin–orbit coupling, which is left out, narrows the least direct gap by 0.15 eV, and may move the onsets by as much."]}, "run_times": {"this_property": ["HSE06 single point with band energies (12 atoms, 25 k-points, bands at 4 k-points): 24 s on 16 vCPUs (Intel Xeon).", "r²SCAN+rVV10 single point with independent-particle optics (12 atoms, 81 k-points, 113 bands, k·p interpolation between the k-points): 73 s on 4 vCPUs (Intel Xeon).", "r²SCAN+rVV10 single point with independent-particle optics (12 atoms, 81 k-points, 1 k-point for the optics, 28 empty bands): 58 s on 4 vCPUs (Intel Xeon).", "Together these used 15 vCPU-minutes."]}}